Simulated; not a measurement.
{"formula": "SrGa2O4", "space_group": "P2_1/c", "property": "point defect", "of": {"defect": "N on O's site", "site": ["O", "4e", 0.4524, 0.135, 0.472]}, "method": {"name": "r²SCAN supercell at one k-point, searched from several starting structures in PBEsol, relaxed in VASP, given its energies by single points in our DFT code, corrected for its size, and set against HSE06's band edges, with VASP's changes of energy in a larger supercell of 224 atoms", "program": "VASP 6.6.1 for the supercells' structures, with our DFT code for their energies, our DFT code for the band edges and the permittivity, and pydefect 0.10.1 for the correction", "known_error": "Twenty-four acceptors' levels were 0.26 eV from measured ones on average, and mostly too deep; formation energies were 0.5 eV off for Schottky and Frenkel pairs, nearly all in halides, and a like calculation of neutral oxygen vacancies was 0.8 eV off; those tests had no larger supercell, with which 21 acceptors' error fell from 0.22 to 0.16 eV. All those tests but the oxygen vacancies' had VASP's energies for the supercells, and not our DFT code's. The cells weren't relaxed again in our DFT code, which would usually change the energies only slightly. A capture's relaxation and emission peak are more sensitive to that."}, "notes": ["The remaining notes are on the crystal's structure and ground state.", "The gap in r²SCAN is typically 20 to 30% too narrow, by our tests."], "values": {"host_band_gap_eV": 4.53, "stable_charges": [3, 2, 1, 0, -1], "transition_levels": [{"charges": "+3/+2", "above_valence_band_eV": 0.44, "below_conduction_band_eV": 4.09}, {"charges": "+2/+1", "above_valence_band_eV": 1.39, "below_conduction_band_eV": 3.14}, {"charges": "+1/0", "above_valence_band_eV": 2.0, "below_conduction_band_eV": 2.53}, {"charges": "0/-1", "above_valence_band_eV": 3.02, "below_conduction_band_eV": 1.51}], "formation_energy_with_fermi_level_at_valence_band_top_eV": {"+3": -1.51, "+2": -1.07, "+1": 0.31, "0": 2.31, "-1": 5.33}, "formation_energy_with_fermi_level_in_mid_gap_eV": 2.31, "growth_for_these_energies": {"favours_the_defect": "most", "chemical_potentials_from_elements_at_0_K_eV": {"N": -1.03, "O": -3.45}, "in_equilibrium_with": ["N₂ gas at 1000 K and 1 bar", "solid Sr₃Ga₄O₉ from the Materials Project", "solid GaN from the Materials Project"]}, "unpaired_electrons": {"+3": 0, "+2": 1, "+1": 0, "0": 1, "-1": 0}, "capture_of_a_carrier": {"charge_before": -1, "captures": "hole", "zero_phonon_line_eV": 3.02, "relaxation_energy_eV": 1.62, "mean_phonon_energy_meV": 40, "huang_rhys_factor": 40.2, "classical_barrier_to_nonradiative_capture_eV": 0.3, "emission_peak_if_radiative_eV": 1.39, "emission_width_at_300_K_eV": 0.75}}, "structure": {"cell": {"a": 8.119, "b": 10.752, "c": 12.002, "beta": 131.05}, "sites": [["Sr", "4e", 0.2035, 0.1532, 0.1994], ["Sr", "4e", 0.2208, 0.6089, 0.2256], ["Ga", "4e", 0.1683, 0.1144, 0.905], ["Ga", "4e", 0.2585, 0.6142, 0.9296], ["Ga", "4e", 0.3486, 0.1371, 0.5677], ["Ga", "4e", 0.4025, 0.6348, 0.593], ["O", "4e", 0.0829, 0.5353, 0.7498], ["O", "4e", 0.1056, 0.2413, 0.4542], ["O", "4e", 0.1852, 0.7164, 0.4163], ["O", "4e", 0.2449, 0.5197, 0.0524], ["O", "4e", 0.3165, 0.0266, 0.0794], ["O", "4e", 0.3144, 0.1165, 0.8355], ["O", "4e", 0.4524, 0.135, 0.472], ["O", "4e", 0.4637, 0.7176, 0.7516]], "relaxed_in": "r²SCAN", "starting_structure": "a calculated one from the Materials Project"}, "ground_state": {"method": "r²SCAN", "program": "our DFT code", "energy_above_hull_meV_per_atom": 0, "magnetic_order": "none"}, "notes_on_the_results": {"notes": ["Charges from +3 to −1 were calculated, in a supercell of 112 atoms whose images lie 12.0 Å apart. There, at one mean-value k-point, away from Γ, VASP relaxed 112 defect structures with PBEsol, and then, with r²SCAN, the best at each charge that the defect held. A relaxation stops, often at its first step in the second functional, once it is predicted to gain under 4 meV more in the first or 8 meV in the second, and that gain is counted. One that runs out of steps may have up to 50 meV left. The size correction (after Kumagai and Oba) uses a static permittivity of 8.9 to 13.2 by axis. Each of three sites of O had its own search through the charges. The numbers here are for the site O7, on which the defect costs least in r²SCAN, to within 0.05 eV, at a charge of 0. Of the eight sites that O has, only three were calculated.", "Aligned by the mean electrostatic potential, HSE06's valence-band top lies 0.80 eV below r²SCAN's, and its conduction-band bottom 0.33 eV above r²SCAN's, whose gap is 3.39 eV with the supercell's settings. Unless it is said below, a deep level stays put while those edges move, so its depth changes by that edge's shift.", "The formation energies and levels are from single points in our DFT code with r²SCAN, at the same k-point, on the structures that VASP relaxed: the perfect cell's and the defect's at charges of +3, +2, +1, 0 and −1. The elements' energies are our DFT code's too, as the chemical potentials are. The structures, the spins, the orbitals that decide which states count, the changes in the larger supercell and the relaxation that follows a capture are VASP's. So are r²SCAN's own gap and band edges above, and the energy by which the perfect crystal traps a carrier, which therefore compares only roughly with the energies here. Any other structure's energy is VASP's, plus the two codes' difference at the nearest of those charges.", "With r²SCAN, VASP also relaxed the states that are stable or nearly so in a larger supercell, of 224 atoms whose images lie 16.1 Å apart, and corrected them likewise. That changed their energies by 0.00 eV at +3, 0.00 eV at +2, +0.02 eV at +1, 0.00 eV at 0 and −0.02 eV at −1. The results include those changes, while the structures, the relaxation that follows a capture and any other state's energy are the first cell's. Counting from the valence-band top, the first cell alone gave (+3/+2) at 0.44 eV; (+2/+1) at 1.37 eV; (+1/0) at 2.02 eV; (0/−1) at 3.03 eV.", "At a charge of −1, it has 3 Ga at 1.85 to 2.19 Å and 1 Sr at 2.52 Å, where O had 2 Ga at 1.82 Å and 1 Sr at 2.48 Å, and lies 0.5 Å off the site. At a charge of 0, with one unpaired electron and 77% of the atoms' spin on one N, it has 2 Ga at 1.87 Å and 1 Sr at 2.54 Å, where O had 2 Ga at 1.82 Å and 1 Sr at 2.48 Å. At a charge of +1, it has 1 O at 1.57 Å, 2 Ga at 1.91 to 1.94 Å and 1 Sr at 2.54 Å, where O had 2 Ga at 1.82 Å and 1 Sr at 2.48 Å, and lies 0.3 Å off the site, and one O atom has moved 1.2 Å towards the defect's site. At a charge of +2, with one unpaired electron and 64% of the atoms' spin on one N, it has 1 O at 1.39 Å and 1 Ga at 1.98 Å, where O had 2 Ga at 1.82 Å and 1 Sr at 2.48 Å (of which 1 Sr is now 2.84 Å away and 1 Ga is now 2.02 Å away), and lies 0.5 Å off the site, and one O atom has moved 1.3 Å towards the defect's site. At a charge of +3, it has 2 O at 1.46 to 1.49 Å and 1 Ga at 1.95 Å, where O had 2 Ga at 1.82 Å and 1 Sr at 2.48 Å (of which 1 Sr is now 2.71 Å away and 1 Ga is now 3.49 Å away), and lies 1.1 Å off the site, and 2 Ga atoms have moved 0.9 to 1.0 Å off their sites.", "At a charge of −1 the defect can capture a hole from the valence-band top, which frees 3.02 eV. The atoms then move, by 5.9 amu^½ Å in mass-weighted distance, and give 1.62 eV to phonons, so the emission peaks at 1.39 eV. Of that relaxation, 0.38 eV is the correction for the cell's size, mostly for the ions' polarisation beyond it. The motion and its forces are only those within the cell. By the forces that set off that motion, the phonons' mean energy is 40 meV, and so the Huang–Rhys factor is 40. That makes the band 0.60 eV wide at half its height in the cold, and 0.75 eV at 300 K. The two states' parabolas cross 0.30 eV up, which is the classical barrier to capture without light. Any error in HSE06's gap passes into these energies. Stiff modes rule the phonons' mean energy, so the Huang–Rhys factor is a lower bound. The hole is taken from its band's edge, though by this method it first traps itself in this crystal, by 1.16 eV, which would lower the zero-phonon line by as much. In our tests in GaN, this method's emission peaks were 0.15 to 0.9 eV too low.", "The levels on the other sites are only for information, and are from r²SCAN's energies in the first supercell, counted from HSE06's valence-band top. On O3 it costs 0.20 eV more in mid-gap, and has (+3/+2) at 1.08 eV; (+2/+1) at 1.11 eV; (+1/0) at 1.48 eV; (0/−1) at 2.37 eV. On O8 it costs 0.13 eV more in mid-gap, and has (+3/+2) at 1.16 eV; (+2/0) at 1.39 eV; (0/−1) at 2.62 eV.", "N₂ and O₂ are taken as no richer than at 1000 K and 1 bar, and all else is at 0 K. With the Fermi level less than 0.54 eV above the valence-band top its energy is below zero, so it would form until it had pushed the Fermi level back.", "The level (+3/+2) lies inside r²SCAN's own valence band, and would leave the gap if it moved with that edge to HSE06's. By this method, the last hole at a charge of +3 is bound hardly more deeply, if at all, than one that traps itself in the perfect crystal, which gains 1.16 eV with its self-interaction avoided. So it may belong or pass to the host, and that charge may not be stable. Only the nearest neighbours are listed, so longer bonds may be left out. An element's sites are numbered in the order in which the structure lists them. HSE06 often makes so wide a gap too narrow, by a few tenths of an eV or, in the widest, by over 2 eV, so levels may lie further from one edge or both than is given, and one just inside the true gap may be missed. The edges' error also passes into the formation energies of charged states, and of those with a shallow or localised carrier."]}, "run_times": {"this_property": ["Our DFT code, r²SCAN single point (56 atoms, 16 k-points): 11 s on 16 vCPUs (AMD EPYC).", "Our DFT code, HSE06 single point with band energies (56 atoms, 8 k-points, bands at 5 k-points): 5.8 min on 32 vCPUs (AMD EPYC).", "Our DFT code, r²SCAN single point with band energies (56 atoms, 36 k-points, bands at 4 k-points): 20 s on 16 vCPUs (AMD EPYC).", "Our DFT code, r²SCAN DFPT Γ-point phonons, permittivity and Born charges with their ground state (56 atoms, 16 k-points, further k-points of its own for the field's response): 9.4 min on 16 vCPUs (AMD EPYC).", "pydefect, finite-size charge corrections, 121 runs: 2 to 4 s each on 4 vCPUs, summing to 4.9 min.", "Our DFT code, r²SCAN single point, 6 runs (112 atoms, 1 k-point): from 68 s to 2.0 min (spin-polarised, charged cell) on 4 vCPUs (Intel Xeon), summing to 8.8 min.", "Its runs, timed or not, include those on the perfect crystal, and any on an element, but not those behind its hull of competing phases."]}}